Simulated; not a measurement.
{"step": "Ru(Me-amd)2(CO)2* → Ru(Me-amd)(CO)2* + Me-amd*", "abbreviations": {"Me-amd": "N,N'-dimethylacetamidinate, C4H9N2"}, "face": "Ru(10-15)", "about": "Part of a network of reactions for the thermal atomic layer deposition of Ru on itself. The slab was cut from the crystal at rev-vdW-DF2's lattice (a = 2.711, c = 4.276 Å), and is 7.2 Å thick, with its lowest 50% of atoms held. It has narrow (0001) terraces, between steps of both close-packed sorts. In rev-vdW-DF2's tests of this slab with Cl, CO and an adatom, a finer k-mesh than the energies' moved an energy of adsorption by up to 0.01 eV (0.6%), a wider cell (where the site was the same) by 0.01 eV (0.6%), and more held layers by 0.13 eV (7.0%), where the percentages are of those energies' mean size.", "method": "Plane-wave PAW DFT in our DFT code. rev-vdW-DF2 made the structures and vibrations, from starts that learned potentials proposed, and r²SCAN+rVV10, optB88-vdW and RPBE are single points on those structures. optB88-vdW is close kin to rev-vdW-DF2, so their agreement shows little, and RPBE has no dispersion, so it binds large fragments too weakly. A star marks what is adsorbed. Each fragment is alone in its cell on a clean face, where a film that grows is crowded and rough. Energies are electronic, with no zero-point energy unless they say so. The slab is Ru100, with its lowest 50 atoms held, in a cell of 1.69 nm² by 25 Å, with a dipole correction. Its k-mesh is 2×2 shifted for structures and 2×2 shifted for energies, which are extrapolated from a Gaussian smearing of 0.2 eV. Each energy had a search for lower electronic states. rev-vdW-DF2's also tested for a magnet, and the other methods have spin only where it found one. Wavenumbers are with the slab held still, so by the reduced mass the stretch of a bond to one of its atoms is too low, by up to about half where that atom is much the lighter. Reactants and products are each at their lowest found, and apart, from runs that aren't among those timed here. For a metal complex that any cycle doses, a whole silane, H2, O2, O3 and N2O, that is only among the forms in which it lands from the gas. Free molecules and solids were relaxed in rev-vdW-DF2 too, in cells and meshes of their own, and each method has one cutoff for them and the slab. Atoms count as bonded within 1.22 times the sum of their covalent radii plus 0.1 Å, and hollows of different stacking aren't told apart.", "search": "The learned potential PET-MAD began 32 scans, and refined the lowest, which it also tried at 24 other places. Another learned potential climbed from 32 copies of the lowest tops. DFT tried 3 of the lowest paths, and a lower one may exist. Moves between sites and conformers are taken to be faster than the step. One calculator jumped between all these structures, which is the likely cause of any warning on its trajectory's energy.", "known_errors": ["Against 15 barriers of small molecules on Ru, Rh, Ir and NiAl, derived from measurements (three are those of functionals that match molecular beams, one of them RPBE), the mean absolute error was 0.41 eV (46% of the mean size) in rev-vdW-DF2, 0.50 (55%) in r²SCAN+rVV10, 0.35 (39%) in optB88-vdW and 0.16 (18%) in RPBE. On average rev-vdW-DF2 put the 7 from the gas 0.56 eV (77%) too low, the 5 splittings on the surface 0.29 eV (31%) too low and the 3 recombinations 0.28 eV (22%) too high. In rev-vdW-DF2, 29 differences between them of over 0.2 eV (0.87 on average) were 58% off, and 86% had the right sign. So rev-vdW-DF2 missed our pass mark (0.2 eV and 25%, with differences under 50% off and 85% right in sign). RPBE met it. Trends between faces are barely tested. No measured case had a halogen, a precursor or a large ligand, or was on Mo or a silicide.", "In all 26 whole reactions that were checked against tabulated enthalpies (of metal halides, carbonyls and RuO₄), all four methods put the way from the gaseous precursor to the film too far uphill, by a mean 1.6 to 1.9 eV a molecule (47% to 57% of the mean size). Their spread doesn't show this error, and how it's shared among the steps is unknown.", "A random 162 steps were searched again on PET-MAD alone, about three times as hard and from another seed. In rev-vdW-DF2 its top was over 0.1 eV lower (about 14% of a typical barrier) in 24, and that much higher in 11. Only 10 of the lower ones were converged saddles that lead to the products, and those were at most 0.5 eV lower.", "As a test of the program alone, VASP made r²SCAN+rVV10 single points on the same structures for 1099 steps of smaller fragments without spin. Its barriers differed from our DFT code's by a mean 0.004 eV (0.6% of their mean size), and by at most 0.03."], "outcome": "The top is a saddle that was converged on DFT's forces, with a negative curvature along its mode. DFT relaxations from its two sides gave the structures before and after it. Those could stop at 0.05 eV/Å, so either may be a shelf and no true minimum.", "top_above_the_reactants_eV": {"rev-vdW-DF2": 0.14, "r²SCAN+rVV10": 0.12, "optB88-vdW": 0.08, "RPBE": 0.04, "range": "0.10 eV, of values near zero (0.06 eV without RPBE)"}, "top_above_the_free_molecule_eV": {"rev-vdW-DF2": -5.53, "r²SCAN+rVV10": -6.32, "optB88-vdW": -5.47, "RPBE": -1.84, "range": "4.48 eV, 94% of their mean size (0.85 eV without RPBE)", "signs": "agree"}, "reaction_energy_eV": {"rev-vdW-DF2": -1.55, "r²SCAN+rVV10": -1.64, "optB88-vdW": -1.56, "RPBE": -2.07, "range": "0.52 eV, 30% of their mean size (0.09 eV without RPBE)", "signs": "agree"}, "rates": {"about": "By transition-state theory, at kT/h over the highest in free energy of the top and the two sides, with no tunnelling, diffusion or count of equivalent paths. Where two fragments meet, a constant is per site, and is to be multiplied by both coverages. The adsorbate's atoms vibrate harmonically on a rigid slab, with imaginary modes and those under 50 cm⁻¹ raised to that, which understates the entropy of what is loosely bound.", "°C": [200, 300, 400], "forward": {"rev-vdW-DF2_zero_point_change_to_the_top_eV": -0.01, "rev-vdW-DF2_prefactor_over_the_top_at_300_°C_per_s": "9.0e+12", "log10_rate_constant_per_s": {"rev-vdW-DF2": [11.5, 11.8, 12.0], "r²SCAN+rVV10": [11.8, 12.0, 12.2], "optB88-vdW": [12.2, 12.4, 12.5], "RPBE": [12.5, 12.7, 12.7], "range": [1.0, 0.9, 0.7], "range_without_RPBE": [0.7, 0.6, 0.5]}}, "backward": {"rev-vdW-DF2_zero_point_change_to_the_top_eV": 0.06, "rev-vdW-DF2_prefactor_over_the_top_at_300_°C_per_s": "3.1e+10", "log10_rate_constant_per_s": {"rev-vdW-DF2": [-8.1, -4.9, -2.7], "r²SCAN+rVV10": [-8.8, -5.5, -3.2], "optB88-vdW": [-7.5, -4.4, -2.3], "RPBE": [-12.7, -8.7, -5.9], "range": [5.2, 4.3, 3.6], "range_without_RPBE": [1.3, 1.1, 0.9]}}, "from_the_gas": {"about": "Of an ideal gas that is trapped at every collision, and then either leaves or takes this step, on 15 sites a nm².", "collisions_per_site_and_s_at_10_Pa": [4500.0, 4100.0, 3700.0], "log10_chance_per_collision": {"rev-vdW-DF2": [0.0, 0.0, 0.0], "r²SCAN+rVV10": [0.0, 0.0, 0.0], "optB88-vdW": [0.0, 0.0, 0.0], "RPBE": [0.0, 0.0, 0.0], "range": [0.0, 0.0, 0.0], "range_without_RPBE": [0.0, 0.0, 0.0]}}}, "in_rev-vdW-DF2": {"apart": {"Ru(Me-amd)2(CO)2*": "Ru to 2 Ru; N to 1 Ru (×3); C to 1 Ru (×3); N to 2 Ru; O to 1 Ru", "Ru(Me-amd)(CO)2*": "Ru to 5 Ru; N to 1 Ru (×2); C to 1 Ru (×2)", "Me-amd*": "N to 1 Ru (×2)"}, "along_the_path": {"before": {"eV_against_the_top_on_the_structures_mesh": 0.0, "parting_Ru1–N21_Å": 2.43, "bonded": "Ru to 2 Ru; N to 1 Ru (×3); C to 1 Ru (×2); N to 2 Ru; O to 1 Ru"}, "top": {"eV_against_the_top_on_the_structures_mesh": 0.0, "parting_Ru1–N21_Å": 2.56, "bonded": "Ru to 2 Ru; N to 1 Ru (×3); C to 1 Ru (×2); N to 2 Ru; O to 1 Ru"}, "after": {"eV_against_the_top_on_the_structures_mesh": -0.54, "parting_Ru1–N21_Å": 3.82, "bonded": "Ru to 5 Ru; N to 1 Ru (×3); C to 1 Ru; N to 2 Ru; C to 2 Ru; O to 1 Ru"}}, "at_the_top": {"bonds_to_the_slab_Å": {"Ru1–Ru(s)": [2.79, 3.07], "N6–Ru(s)": [2.1], "C7–Ru(s)": [2.19], "N12–Ru(s)": [2.03], "N21–Ru(s)": [2.17], "N27–Ru(s)": [2.07, 2.31], "C32–Ru(s)": [1.99], "O33–Ru(s)": [2.29]}, "own_bonds_Å": {"Ru1–N6": 2.11, "C2–N6": 1.47, "N6–C7": 1.41, "C7–C8": 1.5, "Ru1–N12": 2.3, "C7–N12": 1.44, "N12–C13": 1.47, "C17–N21": 1.47, "N21–C22": 1.37, "C22–C23": 1.5, "C22–N27": 1.36, "N27–C28": 1.48, "Ru1–C32": 1.97, "C32–O33": 1.24, "Ru1–C34": 1.85, "C34–O35": 1.17}, "bader_charge_e": -1.0, "bader_charges_e": {"Ru1": 0.83, "C2": 0.32, "N6": -0.99, "C7": 0.56, "C8": 0.03, "N12": -1.0, "C13": 0.33, "C17": 0.29, "N21": -1.02, "C22": 0.86, "C23": 0.02, "N27": -1.09, "C28": 0.3, "C32": 0.56, "O33": -1.12, "C34": 0.88, "O35": -1.13}, "work_function_eV": {"clean": 4.87, "with_it": 3.96}, "d_band_centre_of_the_bonded_atoms_when_clean_eV": -1.42, "largest_move_of_a_slab_atom_Å": 0.17, "wavenumbers_cm-1": "31i 51 63 80 87 92 104 115 117 128 147 153 169 176 192 200 207 218 220 226 237 255 262 264 281 312 333 337 346 351 377 404 422 429 438 466 478 497 501 508 513 533 598 608 623 725 778 874 932 989 1002 1010 1014 1073 1076 1076 1085 1089 1097 1099 1101 1121 1132 1197 1281 1283 1338 1351 1351 1376 1384 1386 1394 1401 1406 1408 1414 1417 1420 1428 1432 1437 1444 1446 1455 1476 1910 2828 2880 2894 2897 2906 2916 2946 2956 2957 2974 2984 2997 3002 3003 3015 3016 3038 3073", "structure_Å": "Ru1 0.00 0.00 1.41; C2 -0.56 2.91 2.33; H3 -0.71 2.52 3.35; H4 -1.52 2.91 1.80; H5 -0.20 3.96 2.39; N6 0.38 2.07 1.59; C7 1.75 2.03 1.93; C8 2.36 2.92 2.97; H9 2.00 3.95 2.85; H10 3.45 2.94 2.86; H11 2.11 2.58 3.99; N12 2.17 0.65 1.82; C13 3.02 0.11 2.89; H14 3.27 -0.93 2.65; H15 3.96 0.68 2.97; H16 2.49 0.14 3.86; C17 1.37 -2.80 1.78; H18 1.67 -3.85 1.60; H19 1.55 -2.53 2.83; H20 2.02 -2.16 1.14; N21 -0.02 -2.56 1.38; C22 -0.92 -3.31 2.09; C23 -0.51 -3.95 3.39; H24 -1.29 -4.60 3.78; H25 -0.28 -3.18 4.14; H26 0.40 -4.56 3.25; N27 -2.21 -3.38 1.68; C28 -3.27 -3.76 2.64; H29 -4.24 -3.66 2.13; H30 -3.18 -4.81 2.96; H31 -3.25 -3.09 3.51; C32 -1.96 0.06 1.23; O33 -3.01 0.20 1.87; C34 -0.26 -0.27 3.22; O35 -0.51 -0.54 4.33; Ru(s) 0.77 -0.47 -1.52; Ru(s) -1.78 -0.34 -0.71; Ru(s) 1.39 2.89 -0.05; Ru(s) 2.79 0.60 -0.11; Ru(s) -0.49 -2.75 -0.73; Ru(s) -1.76 -4.95 0.06; Ru(s) -3.08 -2.61 -0.03; Ru(s) -4.33 -0.15 0.04"}}, "notes": ["Ru(Me-amd)2(CO)2* is taken as it lands from the gas, with no full bond from its Ru to the slab. A form with one may be much lower, and may be the one in which it lands on another face.", "Whatever has over nine atoms other than H is in a wider cell than the rest. Each energy is taken against its own cell's clean slab."], "run_times": ["a search for a fragment's poses with the learned potential PET-MAD (135 atoms): 2,408 s on 16 vCPUs (AMD EPYC).", "a search for a step's saddles with the learned potential PET-MAD (135 atoms): 2,359 s on 16 vCPUs (AMD EPYC).", "rev-vdW-DF2 search for a saddle and its ends in our DFT code, with the learned potential PET-MAD choosing the steps, 2 runs (135 atoms): 1,160 to 5,116 s each on 16 vCPUs (AMD EPYC, Intel Xeon).", "rev-vdW-DF2 relaxation of a slab in our DFT code (100 atoms): 60 s on 16 vCPUs (AMD EPYC).", "rev-vdW-DF2 single point on a slab in our DFT code, with a search for lower electronic states, 3 runs (100 to 135 atoms): 44 to 1,508 s each on 16 vCPUs (AMD EPYC, Intel Xeon).", "r²SCAN+rVV10 single point on a slab in our DFT code, with a search for lower electronic states, 2 runs (100 to 135 atoms): 226 to 897 s each on 16 vCPUs (AMD EPYC, Intel Xeon).", "optB88-vdW single point on a slab in our DFT code, with a search for lower electronic states, 2 runs (100 to 135 atoms): 54 to 89 s each on 16 vCPUs (AMD EPYC).", "RPBE single point on a slab in our DFT code, with a search for lower electronic states, 2 runs (100 to 135 atoms): 59 to 92 s each on 16 vCPUs (AMD EPYC, Intel Xeon).", "searches for saddles and their ends with a learned potential, and not DFT (135 atoms): 18 s on one shared H100.", "rev-vdW-DF2 force constants of an adsorbate by finite differences in our DFT code, 6 runs (135 atoms): 1,538 to 4,215 s each on 16 vCPUs (AMD EPYC, Intel Xeon)."]}